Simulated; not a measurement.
{"conductor": "ZrSi2 (C49)", "space_group": "Cmcm (63)", "shape": "a free-standing (110) film with both faces ending in Si that, as cut, lies 0.37 Å above the next layer, of Si", "atoms_in_the_bare_cut's_repeat": "Zr4Si10", "nominal_thickness_nm_at_r²SCAN's_lattice": 0.84, "series": ["The (110) films of ZrSi2 (C49) with both faces ending in Si that, as cut, lies 0.37 Å above the next layer, of Si"], "about": "The ballistic conductance counts the channels that are open along the current, with the atoms at rest. It's the most that this perfect periodic structure could pass, with ideal contacts, and isn't a resistivity: a real line conducts far less once it's longer than a mean free path, and roughness can scatter its surface's states most.", "method": "Plane-wave PAW DFT in VASP, in r²SCAN, PBEsol, RPBE and PBEsol+SOC, at 450 eV, with the datasets Si and Zr_sv, about 15 Å of vacuum and no dipole correction. The structure is r²SCAN's, and in PBEsol and RPBE it's scaled evenly to that method's own bulk volume, without being relaxed again. PBEsol+SOC adds spin–orbit coupling to PBEsol's converged potential, without further self-consistency. The self-consistent run, which gives the work function, has a Gaussian smearing of 0.06 eV, and k-points that span 60 Å or more. In its fixed potential we took the bands and their slopes at 662 k-points in r²SCAN, on a mesh that is 3 times as fine near the Fermi level. Our own script then continued each level linearly across its cell of that mesh, found the chemical potential at 300 K, and averaged the number of open channels over the electrons' energies. The bulk's values are calculated likewise, along the same direction. The nominal thickness is that of a layer that holds the conductor's atoms at the bulk's mean volume for an atom. The excess energy is at 0 K, over as much of the bulk crystal as its atoms make, with the rest as diamond Si. That is a lower bound, as the conductor may form a richer compound before it can stand beside that element. 1 fΩ m² is 10⁻¹⁵ Ω m², and one quantum is 77.5 µS.", "structure_found_by": "It's a flat cut through the crystal. It keeps r²SCAN's bulk lattice along its plane, in the shortest repeat. PBEsol relaxed all its atoms, both as cut and from a shaken start with no symmetry. The shaken one ended no lower, to within 6 meV, so r²SCAN then relaxed the other. Longer repeats and other packings weren't searched, so it needn't be the lowest form, and a real film might reconstruct or break up. r²SCAN's relaxation has 0.1 eV of smearing, and k-points that span 40 Å or more. With those it also tried a start with parallel moments and one with mixed signs. No moment of 0.1 μB stayed that lowers the cell by 3 meV, so the final runs start with no spin.", "tests": "Our sums gave free electrons' exact conductance within 1% in one, two and three dimensions, but they can miscount at a node or a small gap, usually upwards, unless the mesh there is very fine. Several metals' bulk conductances are within about 1% of those that a second code, our DFT code, gave by another method, and CoSi's and CuAl2's within 3%. A finer mesh moved most tested bulks' by at most about 1%. In seven films, of Cu, Ru, Mo, NiAl, MoP, CoSi and NbAs, a cutoff of 600 eV, 5 Å more vacuum, denser k-points or a finer mesh for the bands moved r²SCAN's conductance by at most 1.1%, its excess energy by 0.4% and its work function by 0.03 eV (0.7%). ", "lab_check": "The conductance hasn't been checked against measurements. The work functions missed our check, on 24 clean faces of ten elements, in films of 1.5 nm or more, against Derry, Kern and Worth's recommended values (as arXiv:1902.07811 quotes them). On average r²SCAN's were 0.28 eV (5.9%) off, PBEsol's 0.20 eV (4.2%) and RPBE's 0.41 eV (8.7%), mostly too low, where our mark was 5%. Their changes between faces were 38 to 43% off, against a mark of 35%, though about 89% had the right sign.", "results": {"r²SCAN": {"ballistic_conductance_along": {"[001]": {"in_quanta_of_2e2_over_h_per_nm_of_width": 4.14, "per_area_of_the_cross_section_per_fOhm_m2": 0.384, "the_bulk's_per_fOhm_m2": 0.374, "over_the_bulk's": 1.02, "quanta_with_the_chemical_potential_shifted_by_eV": {"-0.2": 5.24, "-0.1": 4.23, "+0.1": 4.55, "+0.2": 4.2}, "conductivity_over_the_bulk's_if_all_states_had_one_lifetime": 0.603}, "[1-10]": {"in_quanta_of_2e2_over_h_per_nm_of_width": 2.64, "per_area_of_the_cross_section_per_fOhm_m2": 0.245, "the_bulk's_per_fOhm_m2": 0.226, "over_the_bulk's": 1.09, "quanta_with_the_chemical_potential_shifted_by_eV": {"-0.2": 3.5, "-0.1": 3.38, "+0.1": 2.38, "+0.2": 2.41}, "conductivity_over_the_bulk's_if_all_states_had_one_lifetime": 0.592}}, "density_of_states_at_the_chemical_potential_per_eV_and_atom_of_the_conductor": 0.356, "the_bulk's_density_of_states": 0.206, "work_function_eV": 5.09, "excess_energy_eV_per_atom": 0.437, "excess_energy_per_nominal_surface_J_m2": 1.75}, "PBEsol": {"lengths_scaled_by": 0.9918, "ballistic_conductance_along": {"[001]": {"in_quanta_of_2e2_over_h_per_nm_of_width": 4.14, "per_area_of_the_cross_section_per_fOhm_m2": 0.387, "the_bulk's_per_fOhm_m2": 0.377, "over_the_bulk's": 1.02, "quanta_with_the_chemical_potential_shifted_by_eV": {"-0.2": 4.8, "-0.1": 3.92, "+0.1": 4.6, "+0.2": 3.63}, "conductivity_over_the_bulk's_if_all_states_had_one_lifetime": 0.578}, "[1-10]": {"in_quanta_of_2e2_over_h_per_nm_of_width": 2.93, "per_area_of_the_cross_section_per_fOhm_m2": 0.274, "the_bulk's_per_fOhm_m2": 0.242, "over_the_bulk's": 1.13, "quanta_with_the_chemical_potential_shifted_by_eV": {"-0.2": 3.34, "-0.1": 3.38, "+0.1": 2.72, "+0.2": 2.14}, "conductivity_over_the_bulk's_if_all_states_had_one_lifetime": 0.606}}, "density_of_states_at_the_chemical_potential_per_eV_and_atom_of_the_conductor": 0.406, "the_bulk's_density_of_states": 0.217, "work_function_eV": 5.02, "excess_energy_eV_per_atom": 0.448, "excess_energy_per_nominal_surface_J_m2": 1.82}, "RPBE": {"lengths_scaled_by": 1.0066, "ballistic_conductance_along": {"[001]": {"in_quanta_of_2e2_over_h_per_nm_of_width": 4.16, "per_area_of_the_cross_section_per_fOhm_m2": 0.383, "the_bulk's_per_fOhm_m2": 0.381, "over_the_bulk's": 1.01, "quanta_with_the_chemical_potential_shifted_by_eV": {"-0.2": 5.34, "-0.1": 4.2, "+0.1": 4.56, "+0.2": 3.94}, "conductivity_over_the_bulk's_if_all_states_had_one_lifetime": 0.597}, "[1-10]": {"in_quanta_of_2e2_over_h_per_nm_of_width": 2.66, "per_area_of_the_cross_section_per_fOhm_m2": 0.245, "the_bulk's_per_fOhm_m2": 0.232, "over_the_bulk's": 1.06, "quanta_with_the_chemical_potential_shifted_by_eV": {"-0.2": 3.46, "-0.1": 3.3, "+0.1": 2.4, "+0.2": 2.31}, "conductivity_over_the_bulk's_if_all_states_had_one_lifetime": 0.567}}, "density_of_states_at_the_chemical_potential_per_eV_and_atom_of_the_conductor": 0.399, "the_bulk's_density_of_states": 0.232, "work_function_eV": 4.93, "excess_energy_eV_per_atom": 0.374, "excess_energy_per_nominal_surface_J_m2": 1.48}, "PBEsol+SOC": {"lengths_scaled_by": 0.9918, "ballistic_conductance_along": {"[001]": {"in_quanta_of_2e2_over_h_per_nm_of_width": 4.11, "per_area_of_the_cross_section_per_fOhm_m2": 0.384, "the_bulk's_per_fOhm_m2": 0.377, "over_the_bulk's": 1.02, "quanta_with_the_chemical_potential_shifted_by_eV": {"-0.2": 4.73, "-0.1": 3.88, "+0.1": 4.59, "+0.2": 3.63}, "conductivity_over_the_bulk's_if_all_states_had_one_lifetime": 0.576}, "[1-10]": {"in_quanta_of_2e2_over_h_per_nm_of_width": 2.81, "per_area_of_the_cross_section_per_fOhm_m2": 0.263, "the_bulk's_per_fOhm_m2": 0.241, "over_the_bulk's": 1.09, "quanta_with_the_chemical_potential_shifted_by_eV": {"-0.2": 3.28, "-0.1": 3.3, "+0.1": 2.69, "+0.2": 2.13}, "conductivity_over_the_bulk's_if_all_states_had_one_lifetime": 0.568}}, "density_of_states_at_the_chemical_potential_per_eV_and_atom_of_the_conductor": 0.403, "the_bulk's_density_of_states": 0.218}}, "agreement_on_the_conductance_per_area": {"[001]": {"range_across_methods_as_percent_of_their_mean": 1, "it_is": "within 3% of the bulk's in at least one method"}, "[1-10]": {"range_across_methods_as_percent_of_their_mean": 11, "it_is": "above the bulk's in every method"}}, "inside_the_film": {"about": "In r²SCAN. The shares of the conductance along [001] weigh each state by its projections on the atoms' spheres, which favour d orbitals.", "layers": 14, "spacings_of_the_top_layers_in_the_bulk_and_here_A": [[0.37, 0.339], [0.709, 1.025], [0.517, 0.36]], "percent_of_the_conductance_by_layer_from_the_top": [["Si", 7.9], ["Si", 5.7], ["Si", 8.0], ["Zr", 11.2], ["Zr", 11.4], ["Si", 4.0], ["Si", 1.8], ["Si", 1.8], ["Si", 4.0], ["Zr", 11.4], ["Zr", 11.2], ["Si", 8.0], ["Si", 5.7], ["Si", 7.9]]}, "structure_in_r²SCAN": {"repeat_A": [[3.664, 0.0, 0.0], [0.0, 7.6568, 0.0]], "currents'_directions": {"[001]": [1.0, 0.0, 0.0], "[1-10]": [0.0, 1.0, 0.0]}, "atoms_A": [["Si", 4.58, 6.871, 7.353], ["Si", 2.748, 5.524, 7.692], ["Si", 4.58, 2.728, 8.717], ["Zr", 2.748, 0.599, 9.077], ["Zr", 4.58, 5.267, 9.81], ["Si", 2.748, 3.138, 10.286], ["Si", 4.58, 0.303, 11.07], ["Si", 2.748, 6.466, 11.43], ["Si", 4.58, 3.63, 12.214], ["Zr", 2.748, 1.501, 12.69], ["Zr", 4.58, 6.169, 13.423], ["Si", 2.748, 4.041, 13.783], ["Si", 4.58, 1.244, 14.808], ["Si", 2.748, -0.103, 15.147]]}, "run_times": ["r²SCAN relaxation of a bulk crystal, in VASP, 4 runs (2 to 6 atoms): 14 to 250 s each on 16 vCPUs (AMD EPYC, Intel Xeon).", "r²SCAN bands of a bulk crystal, in VASP (6 atoms): 4,991 s on 32 vCPUs (AMD EPYC).", "PBEsol relaxation of a bulk crystal, in VASP, 4 runs (2 to 6 atoms): 5 to 274 s each on 16 vCPUs (AMD EPYC, Intel Xeon).", "PBEsol bands of a bulk crystal, in VASP (6 atoms): 1,603 s on 32 vCPUs (Intel Xeon).", "RPBE relaxation of a bulk crystal, in VASP, 4 runs (2 to 6 atoms): 10 to 218 s each on 16 vCPUs (AMD EPYC, Intel Xeon).", "RPBE bands of a bulk crystal, in VASP (6 atoms): 1,637 s on 32 vCPUs (AMD EPYC).", "PBEsol bands with spin–orbit coupling of a bulk crystal, in VASP (6 atoms): 8,973 s on 32 vCPUs (Intel Xeon).", "PBEsol relaxation of a film, in VASP, 2 runs (14 atoms): 441 to 523 s each on 16 vCPUs (AMD EPYC, Intel Xeon).", "r²SCAN relaxation of a film, in VASP (14 atoms): 1,960 s on 16 vCPUs (AMD EPYC).", "r²SCAN single point of a film, in VASP, 2 runs (14 atoms): 720 to 783 s each on 16 vCPUs (AMD EPYC).", "r²SCAN bands of a film, in VASP (14 atoms): 8,106 s on 16 vCPUs (Intel Xeon).", "r²SCAN single point of a bulk crystal, in VASP, 2 runs (2 to 6 atoms): 27 to 515 s each on 16 vCPUs (AMD EPYC).", "PBEsol bands of a film, in VASP (14 atoms): 3,549 s on 16 vCPUs (Intel Xeon).", "PBEsol single point of a bulk crystal, in VASP, 2 runs (2 to 6 atoms): 9 to 234 s each on 16 vCPUs (AMD EPYC, Intel Xeon).", "RPBE bands of a film, in VASP (14 atoms): 6,273 s on 16 vCPUs (Intel Xeon).", "RPBE single point of a bulk crystal, in VASP, 2 runs (2 to 6 atoms): 9 to 238 s each on 16 vCPUs (AMD EPYC, Intel Xeon).", "PBEsol bands with spin–orbit coupling of a film, in VASP (14 atoms): 24,143 s on 16 vCPUs (Intel Xeon)."]}